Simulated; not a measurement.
{"formula": "NbS4", "space_group": "C2/c", "property": "point defect", "of": {"defect": "P on S's site", "site": ["S", "8f", 0.2474, 0.4407, 0.5558]}, "method": {"name": "r²SCAN+rVV10 supercell at one k-point, searched from several starting structures in PBEsol, corrected for its size, and set against HSE06's band edges", "program": "VASP 6.6.1, with our DFT code for the band edges and the permittivity, and pydefect 0.10.1 for the correction", "known_error": "Twenty-four acceptors' levels were 0.26 eV from measured ones on average, and mostly too deep; formation energies were 0.5 eV off for Schottky and Frenkel pairs, nearly all in halides, and a like calculation of neutral oxygen vacancies was 0.8 eV off."}, "notes": ["Only the nearest neighbours are listed, so longer bonds may be left out."], "caution": "Some of these results are doubtful; see the notes after them.", "values": {"host_band_gap_eV": 1.61, "stable_charges": [0, -1], "transition_levels": [{"charges": "0/-1", "above_valence_band_eV": 0.68, "below_conduction_band_eV": 0.93}], "formation_energy_with_fermi_level_at_valence_band_top_eV": {"0": 2.11, "-1": 2.79}, "formation_energy_with_fermi_level_in_mid_gap_eV": 1.99, "growth_for_these_energies": {"favours_the_defect": "most", "chemical_potentials_from_elements_at_0_K_eV": {"P": -1.13, "S": 0.0}, "in_equilibrium_with": ["the phases into which the crystal would decompose, in its place", "elemental S", "solid NbS₃ from the Materials Project", "solid Nb₄P₂S₂₁ from the Materials Project"]}, "unpaired_electrons": {"0": 1, "-1": 0}, "capture_of_a_carrier": {"charge_before": 0, "captures": "electron", "zero_phonon_line_eV": 0.93, "relaxation_energy_eV": 0.16, "mean_phonon_energy_meV": 25, "huang_rhys_factor": 6.2, "classical_barrier_to_nonradiative_capture_eV": 0.96, "emission_peak_if_radiative_eV": 0.77, "emission_width_at_300_K_eV": 0.22}}, "structure": {"cell": {"a": 13.261, "b": 10.491, "c": 7.012, "beta": 112.78}, "sites": [["Nb", "8f", 0.133, 0.2516, 0.3828], ["S", "8f", 0.0114, 0.1539, 0.019], ["S", "8f", 0.03, 0.3488, 0.0361], ["S", "8f", 0.2265, 0.3099, 0.7564], ["S", "8f", 0.2474, 0.4407, 0.5558]], "relaxed_in": "r²SCAN+rVV10", "starting_structure": "a guess, made by putting other elements into another crystal's structure, and relaxing or resizing it with learned potentials"}, "ground_state": {"method": "r²SCAN+rVV10", "program": "our DFT code", "energy_above_hull_meV_per_atom": 16, "magnetic_order": "none"}, "notes_on_the_results": {"notes": ["Charges from +1 to −1 were calculated, in a supercell of 60 atoms whose images lie 10.5 Å apart. There, at one mean-value k-point, away from Γ, VASP relaxed eleven defect structures with PBEsol, and then, with r²SCAN+rVV10, the best at each charge that the defect held. A relaxation stops, often at its first step in the second functional, once it is predicted to gain under 4 meV more in the first or 8 meV in the second, and that gain is counted. One that runs out of steps may have up to 50 meV left. The size correction (after Kumagai and Oba) uses a static permittivity of 5.1 to 11.8 by axis. Of three sites it is on the one that is lowest at a charge of −1, by 0.08 and 0.09 eV in PBEsol. Its other charges were started only there, and on another site its levels may differ. Of the four sites that S has, only three were calculated.", "Aligned by the mean electrostatic potential, HSE06's valence-band top lies 0.29 eV below r²SCAN+rVV10's, and its conduction-band bottom 0.22 eV above r²SCAN+rVV10's, whose gap is 1.10 eV with the supercell's settings. Unless it is said below, a deep level stays put while those edges move, so its depth changes by that edge's shift.", "At a charge of −1, it has 1 S at 2.11 Å and 2 Nb at 2.52 Å, where S had 1 S at 2.06 Å and 2 Nb at 2.50 Å. At a charge of 0, with one unpaired electron and 69% of the atoms' spin on two Nb, it has 1 S at 2.11 Å and 2 Nb at 2.53 Å, where S had 1 S at 2.06 Å and 2 Nb at 2.50 Å.", "These energies put the crystal 16 meV per atom above its competing phases of other formulas, which is within the functional's error, so it is taken as level with them, which narrows the chemical potentials' range or fixes them.", "At a charge of 0 the defect can capture an electron from the conduction-band bottom, which frees 0.93 eV. The atoms then move, by 4.3 amu^½ Å in mass-weighted distance, and give 0.16 eV to phonons, so the emission peaks at 0.77 eV. By the forces that set off that motion, the phonons' mean energy is 25 meV, and so the Huang–Rhys factor is 6.2. That makes the band 0.15 eV wide at half its height in the cold, and 0.22 eV at 300 K. The two states' parabolas cross 0.96 eV up, which is the classical barrier to capture without light. Any error in HSE06's gap passes into these energies. Stiff modes rule the phonons' mean energy, so the Huang–Rhys factor is a lower bound. The electron is taken from its band's edge, though by this method it first traps itself in this crystal, by at least 0.22 eV, which would lower the zero-phonon line by as much. In our tests in GaN, this method's emission peaks were 0.15 to 0.9 eV too low.", "These numbers aren't settled, and are only for information. With the Fermi level at the valence-band top, the formation energy came out at 2.72 eV at a charge of +1.", "The remaining notes are on the crystal's structure and ground state.", "Learned potentials relaxed some other structures of this formula and put them higher, and DFT didn't calculate them, so one may still be lower.", "At its size, the gap in r²SCAN+rVV10 is typically 20 to 40% too narrow, by our tests, and can be under half the real one."]}, "run_times": {"this_property": ["Our DFT code, r²SCAN single point (20 atoms, 24 k-points): 9 s on 4 vCPUs (AMD EPYC).", "Our DFT code, r²SCAN single point (20 atoms, 96 k-points): 10 s on 16 vCPUs (AMD EPYC).", "Our DFT code, r²SCAN single point with band energies, 2 runs (20 atoms, 24 k-points): 12 s (bands at 68 k-points) and 13 s (bands at 54 k-points) on 16 vCPUs (AMD EPYC).", "Our DFT code, r²SCAN single point with band energies, 2 runs (20 atoms): 16 s (24 k-points, bands at 15 k-points) and 16 s (45 k-points, bands at 4 k-points) on 4 vCPUs (AMD EPYC).", "Our DFT code, HSE06 single point with band energies (20 atoms, 36 k-points, bands at 5 k-points): 2.7 min on 32 vCPUs (AMD EPYC).", "Our DFT code, r²SCAN DFPT Γ-point phonons, permittivity and Born charges with their ground state (20 atoms, 60 k-points, further k-points of its own for the field's response): 2.2 min on 16 vCPUs (AMD EPYC).", "pydefect, finite-size charge corrections, 12 runs: 2 to 3 s each on 4 vCPUs, summing to 30 s.", "Its runs, timed or not, include those on the perfect crystal, and any on an element, but not those behind its hull of competing phases."]}}